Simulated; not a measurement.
{"what": "The passage of one Ga atom through monolayer 1H-MoSe₂ with no defect.", "series": ["Metals through monolayer 1H-MoSe₂ with no defect (the metal changes)", "Ga through openings in monolayer 1H-MoSe₂ (the opening changes)", "Ga through sheets with no defect (the sheet changes)"], "method": "Plane-wave PAW DFT in our DFT code, with a smooth cutoff about 450 eV, Gaussian smearing of 0.01 eV, a dipole correction and a search for lower electronic states at each minimum and top. Structures, and every value that names no other method, are from r²SCAN+rVV10 on Γ alone, at its own lattice constant. The values of HSE06+rVV10, rev-vdW-DF2, RPBE are single points at those structures, and not their own minima or saddles. HSE06's rVV10 has our DFT code's own fitted damping. RPBE has no dispersion. Each value under energies includes the change that r²SCAN+rVV10 gave on a Γ-centred 3×3 k-mesh. The periodic cell is neutral, with one guest, and the sheet free-standing, with no substrate, metal film or field. Energies are static, with no zero-point or thermal terms, and with collinear spin and no spin–orbit coupling.", "search": "The learned potential PET-MAD-S 1.6 proposed the structures: it dropped the atom on up to ten spots of each face (or of one, where they're alike) and put it at 16 random places in the sheet, all within 2.5 Å of the cell's middle, and relaxed 5 ways through, of which 3 had their minima relaxed in DFT. The minima and tops given here were then relaxed in r²SCAN+rVV10, with every atom free and the cell fixed, the tops by a climbing elastic band. The atom was also dropped on any of the usual sites that those lacked in r²SCAN+rVV10 itself. The path is the lowest over all those hops, which may be joined through copies by symmetry. Hops that looked far lower than the highest weren't climbed. No path was tried on which the atom stays behind in place of one of the sheet's, so a lower route may exist.", "lab_check": "The barriers are unchecked, as we found no measured one for a metal's passage through a known opening. Against related measurements, mostly on supported sheets or bulk crystals, r²SCAN+rVV10 missed two of our marks. Taking a top under the free atom's energy plus 0.3 eV as passable, it gave 4 of 5 reported outcomes (3 of them inferred with DFT's help), but not the only one that was blocked, Au at bilayer silica. For K on graphene it gave a binding 46% (0.46 eV) stronger, and a height just over 7% lower, than those on graphite, against marks of 25% and 7%. It met our marks on 6 bond lengths in graphene's holes (1.2% off on average; 4 are EXAFS fits of N-doped carbon powders) and on adatoms' sites and magnetism (5 of 6 right, but not Co's site).", "known_errors": "The search can miss a lower path or minimum. A second one, with other random starts and twice the effort, moved 5 of 58 random cases' barriers by over 0.1 eV: one down by 0.4 eV (53%), and four up by 8 to 14%. Another learned potential led DFT to a barrier over 0.1 eV lower in 2 of 27 (by 4 to 5%), and to such a deeper minimum in 1 of 28 (by 7% of its binding). Cells about twice as large moved 10 barriers by 0.05 eV on average (1.5% of their mean, but 45% of the smallest), and their binding energies by up to 7%, though the cases that depend most on the k-mesh weren't among them. In 4 cases VASP, on the same structures, differed by up to 0.02 eV in the barrier (at most 8%) and up to 0.13 eV in the binding energy (29% of that one).", "definitions": "A minimum counts if the guest has pulled none of the sheet's atoms from its place, or else only where no other was found. A landing is the lowest such one that an atom dropped from that side relaxed into, which can lie within the sheet, or at which the proposed paths stopped at over 2.2 Å from the middle on that side, if the way from there has the same top. A barrier is the path's top over that landing, so it leaves out the energy to get away again afterwards. The binding energy is the free atom's and the empty sheet's, less that of the deepest minimum that counts, which needn't lie on the path. A height is over the sheet's middle plane, as that lies about the atom. The solid metal is α-Ga.", "empty_sheet": {"cell": "Mo27Se54", "unstrained_lattice_constant_A": 3.304, "faces_are_alike": true, "widest_straight_channel_radius_to_the_nuclei_A": 1.91, "cell_moment_muB": {"r²SCAN+rVV10": 0.0, "HSE06+rVV10": 0.0, "rev-vdW-DF2": 0.0, "RPBE": 0.0}, "highest_filled_and_lowest_empty_level_from_the_upper_vacuum_eV": {"r²SCAN+rVV10": [-5.58, -4.01], "HSE06+rVV10": [-5.81, -3.87]}}, "free_atom_moment_muB": {"r²SCAN+rVV10": 1.0, "HSE06+rVV10": 1.0, "rev-vdW-DF2": 1.0, "RPBE": 1.0}, "energies": {"barrier_from_above_eV": {"r²SCAN+rVV10": 3.15, "HSE06+rVV10": 2.93, "rev-vdW-DF2": 3.41, "RPBE": 3.53}, "binding_energy_eV": {"r²SCAN+rVV10": 1.25, "HSE06+rVV10": 1.35, "rev-vdW-DF2": 1.12, "RPBE": 0.58}, "top_over_the_free_atom_eV": {"r²SCAN+rVV10": 1.91, "HSE06+rVV10": 1.59, "rev-vdW-DF2": 2.28, "RPBE": 2.95}, "deepest_minimum_over_the_solid_metal_eV": {"r²SCAN+rVV10": 1.79}, "top_over_the_solid_metal_eV": {"r²SCAN+rVV10": 4.94}}, "agreement": {"barrier_from_above": "The 4 functionals span 0.60 eV (19% of r²SCAN+rVV10's value), and agree on the sign.", "binding_energy": "The 4 functionals span 0.77 eV (62% of r²SCAN+rVV10's value), and agree on the sign.", "top_over_the_free_atom": "The 4 functionals span 1.36 eV (71% of r²SCAN+rVV10's value), and agree on the sign."}, "rates": {"about": "log₁₀ of the passages a second of an atom at the upper landing, by Arrhenius's law with an assumed, and not calculated, attempt frequency of 10¹³ per second. It leaves out getting away on the far side, and the atom's leaving by easier ways.", "at_100_C": {"r²SCAN+rVV10": -29.5, "HSE06+rVV10": -26.6, "rev-vdW-DF2": -33.1, "RPBE": -34.7, "spread_in_decades": 8.1}, "at_400_C": {"r²SCAN+rVV10": -10.6, "HSE06+rVV10": -8.9, "rev-vdW-DF2": -12.5, "RPBE": -13.4, "spread_in_decades": 4.5}}, "landing_from_above": {"height_A": 3.54, "nearest_neighbours_A": {"Se": [2.74, 2.74, 2.74]}, "guest_hirshfeld_moment_muB": 0.01, "guest_bader_charge_e": 0.59, "largest_move_of_a_sheet_atom_A": 0.06, "cell_moment_muB": {"r²SCAN+rVV10": 1.0, "HSE06+rVV10": 1.0, "rev-vdW-DF2": 1.0, "RPBE": 1.0}, "about_the_moments": "On the finer k-mesh r²SCAN+rVV10 gives the cell 0.78 μB, so these moments, and the splitting of any levels, come partly from the coarser one.", "highest_filled_and_lowest_empty_level_from_the_upper_vacuum_eV": {"r²SCAN+rVV10": [-3.9, -3.79], "HSE06+rVV10": [-4.05, -3.65]}}, "top_of_the_path": {"height_A": 0.78, "nearest_neighbours_A": {"Se": [2.27, 2.38, 2.51], "Mo": [2.47, 2.56, 2.84]}, "guest_hirshfeld_moment_muB": 0.06, "guest_bader_charge_e": 0.62, "sheet_bonds_opened": ["Mo–Se from 2.53 to 4.36 Å", "Mo–Se from 2.53 to 3.17 Å"], "sheet_bonds_made": ["Mo–Se from 4.16 to 2.85 Å", "Mo–Se from 4.16 to 2.82 Å"], "largest_move_of_a_sheet_atom_A": 1.33, "cell_moment_muB": {"r²SCAN+rVV10": 1.0, "HSE06+rVV10": 1.0, "rev-vdW-DF2": 1.0, "RPBE": 1.0}, "highest_filled_and_lowest_empty_level_from_the_upper_vacuum_eV": {"r²SCAN+rVV10": [-4.9, -4.46], "HSE06+rVV10": [-5.22, -4.32]}, "energy_of_bending_the_sheet_alone_eV": 5.43}, "path": {"about": "From above to below, in r²SCAN+rVV10, without the finer mesh. Energies count from the landing from above, and the images' include the smearing's entropy.", "steps": [{"minimum_eV": 0.0, "height_A": 3.54, "nearest_neighbours_A": {"Se": [2.74, 2.74, 2.74]}}, {"hop": "climbed", "top_eV": 2.4, "images_height_A": [3.54, 3.08, 2.47, 2.18, 1.7, 1.88, 2.02], "images_eV": [0.0, 0.81, 2.15, 2.4, 1.46, 1.08, 0.8], "images_cell_moment_muB": [1.0, 1.0, 1.0, 1.0, 1.0, 1.0, 1.0]}, {"minimum_eV": 0.8, "height_A": 2.02, "nearest_neighbours_A": {"Se": [2.18], "Mo": [2.75, 2.76, 2.77]}}, {"hop": "climbed", "top_eV": 3.21, "images_height_A": [2.02, 1.83, 2.72, 2.96, 1.79, 2.02, 1.39, 0.78, -0.0], "images_eV": [0.8, 1.9, 1.58, 1.05, 1.82, 0.8, 2.65, 3.21, 2.48], "images_cell_moment_muB": [1.0, 1.0, 1.0, 1.0, 1.0, 1.0, 1.0, 1.0, 1.0], "its_dips_relaxed": [{"minimum_eV": 0.0, "height_A": 3.54, "nearest_neighbours_A": {"Se": [2.74, 2.74, 2.74]}}, {"minimum_eV": 0.8, "height_A": 2.02, "nearest_neighbours_A": {"Se": [2.17], "Mo": [2.76, 2.76, 2.77]}}]}, {"minimum_eV": 2.48, "height_A": -0.0, "nearest_neighbours_A": {"Se": [2.37, 2.37], "Mo": [2.4, 2.6]}}, {"hop": "climbed", "top_eV": 3.21, "images_height_A": [-0.0, -0.78, -1.18, -1.61, -2.18, -2.18, -1.84, -2.02], "images_eV": [2.48, 3.21, 2.84, 2.35, 2.4, 2.4, 1.17, 0.8], "images_cell_moment_muB": [1.0, 1.0, 1.0, 1.0, 1.0, 1.0, 1.0, 1.0]}, {"minimum_eV": 0.8, "height_A": -2.02, "nearest_neighbours_A": {"Se": [2.18], "Mo": [2.75, 2.76, 2.77]}}, {"hop": "a copy of another by symmetry", "top_eV": 2.4, "images_height_A": [-2.02, -1.88, -1.7, -2.18, -2.47, -3.08, -3.54], "images_eV": [0.8, 1.08, 1.46, 2.4, 2.15, 0.81, 0.0], "images_cell_moment_muB": [1.0, 1.0, 1.0, 1.0, 1.0, 1.0, 1.0]}, {"minimum_eV": 0.0, "height_A": -3.54, "nearest_neighbours_A": {"Se": [2.74, 2.74, 2.74]}}], "higher_paths_tops_eV": [3.29, 3.29]}, "structures": {"about": "Cartesian positions in Å, from r²SCAN+rVV10, of the guest and of 24 of the sheet's atoms about its way.", "cell": [[14.866, 8.583, 0.0], [-14.866, 8.583, 0.0], [0.0, 0.0, 17.0]], "empty": ["Mo 3.30 1.91 0.00", "Se -3.30 3.81 1.66", "Se -3.30 3.81 -1.66", "Mo 0.00 1.91 0.00", "Se 1.65 0.95 1.66", "Se 1.65 0.95 -1.66", "Mo -1.65 4.77 0.00", "Se 0.00 3.81 1.66", "Se 0.00 3.81 -1.66", "Mo 1.65 4.77 0.00", "Se 3.30 3.81 1.66", "Se 3.30 3.81 -1.66", "Mo -1.65 -0.95 0.00", "Se 0.00 -1.91 1.66", "Se 0.00 -1.91 -1.66", "Mo 1.65 -0.95 0.00", "Se 3.30 -1.91 -1.66", "Se -3.30 -1.91 1.66", "Se -3.30 -1.91 -1.66", "Se -4.96 0.95 1.66", "Se -4.96 0.95 -1.66", "Mo -3.30 1.91 0.00", "Se -1.65 0.95 1.66", "Se -1.65 0.95 -1.66"], "landing_from_above": ["Ga 0.00 1.91 3.58", "Mo 3.33 1.93 0.01", "Se -3.33 3.83 1.68", "Se -3.31 3.82 -1.65", "Mo 0.00 1.91 0.05", "Se 1.70 0.92 1.67", "Se 1.65 0.96 -1.61", "Mo -1.69 4.78 0.01", "Se 0.00 3.87 1.67", "Se 0.00 3.81 -1.61", "Mo 1.69 4.78 0.01", "Se 3.33 3.83 1.68", "Se 3.31 3.82 -1.65", "Mo -1.64 -0.99 0.01", "Se 0.00 -1.94 1.68", "Se 0.00 -1.91 -1.65", "Mo 1.64 -0.99 0.01", "Se 3.29 -1.91 -1.65", "Se -3.31 -1.93 1.66", "Se -3.29 -1.91 -1.65", "Se -4.98 0.96 1.66", "Se -4.95 0.96 -1.65", "Mo -3.33 1.93 0.01", "Se -1.70 0.92 1.67", "Se -1.65 0.96 -1.61"], "top_of_the_path": ["Ga -1.03 2.29 0.94", "Mo 3.56 1.64 -0.10", "Se -3.41 3.89 1.80", "Se -3.33 3.76 -1.51", "Mo 1.16 2.53 -0.18", "Se 1.75 0.85 1.58", "Se 1.83 0.79 -1.82", "Mo -1.75 4.91 0.10", "Se 0.08 4.20 1.82", "Se -0.12 4.06 -1.71", "Mo 1.59 5.08 -0.09", "Se 3.18 3.70 1.45", "Se 3.20 3.74 -1.69", "Mo -1.70 -1.06 0.18", "Se 0.06 -1.97 1.70", "Se -0.07 -1.90 -1.60", "Mo 1.70 -1.08 -0.03", "Se 3.35 -1.98 -1.71", "Se -3.42 -2.03 1.74", "Se -3.31 -1.88 -1.58", "Se -5.14 0.89 1.78", "Se -4.92 0.94 -1.58", "Mo -3.46 1.88 0.23", "Se -1.99 0.63 2.16", "Se -1.44 1.03 -1.19"]}, "run_times": ["relaxation with r²SCAN+rVV10 in our DFT code (3 atoms): 7 s on 8 vCPUs (AMD EPYC).", "starting structures, relaxed by the learned potential PET-MAD-S 1.6 (81 atoms): 41 s on 4 vCPUs (AMD EPYC).", "r²SCAN+rVV10 relaxations in our DFT code, with searches for lower electronic states, 14 runs (81 to 82 atoms): 140 to 825 s each on 16 vCPUs (AMD EPYC, AMD EPYC 9755, Intel Xeon, Intel Xeon 6975P-C).", "a search for resting places and paths, by the learned potential PET-MAD-S 1.6 (82 atoms): 771 s on 8 vCPUs (Intel Xeon).", "r²SCAN+rVV10 climbing elastic band in our DFT code, with a search for lower electronic states at its top, 11 runs (82 atoms): 2,538 to 10,580 s each on 16 vCPUs (AMD EPYC, Intel Xeon, Intel Xeon 6975P-C).", "single points in our DFT code, with searches for lower electronic states, by r²SCAN+rVV10, rev-vdW-DF2, RPBE, 4 runs (1 to 82 atoms): 396 to 2,058 s each on 16 vCPUs (AMD EPYC, Intel Xeon).", "HSE06+rVV10 single point in our DFT code, started from r²SCAN+rVV10's, with searches for lower electronic states, 3 runs (81 to 82 atoms): 45 to 85 s each on one H100.", "single points in our DFT code, with searches for lower electronic states, by r²SCAN+rVV10 (81 atoms): 314 s on 16 vCPUs (AMD EPYC).", "HSE06+rVV10 single point in our DFT code, started from r²SCAN+rVV10's, with searches for lower electronic states (1 atoms): 32 s on one H200.", "r²SCAN+rVV10 relaxation of the solid metal in our DFT code (4 atoms): 25 s on 8 vCPUs (AMD EPYC)."]}